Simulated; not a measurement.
{"property": "the formation energy and dipole of a step, from a vicinal face", "crystal": "hcp Co", "terrace": "(0001)", "step": "the close-packed steps (A and B in turn)", "vicinal_face": "(01-14)", "PBEsol_sizes_ang": {"terraces' width": 4.25, "step's period": 2.45, "step's height": 1.98}, "series": ["The close-packed steps (A and B in turn) on Co(0001), by the terraces' width", "The close-packed steps (A and B in turn) between (0001) terraces, on the (01-14) faces of hcp crystals, by the crystal"], "method": "Plane-wave PAW DFT in VASP 6.6.1, in r²SCAN+rVV10, PBEsol, RPBE and LDA, with the dataset Co (made for PBE), a cutoff of 400 eV and 0.3 eV of first-order Methfessel–Paxton smearing, from which the energies are extrapolated to none. In rVV10, b is 11.95. PBEsol relaxed the atoms, keeping their symmetry, until no force passed 0.007 eV/Å, with rough real-space projectors and 36 k-points in the whole zone. Each method's energy is a single point on that structure, stretched to the method's own bulk lattice, on 168 k-points in PBEsol and as dense a mesh in the others. Each slab's energy includes a small correction for the truncation of its Ewald sum. The runs began ferromagnetic, with collinear spins. There is no spin–orbit, zero-point or thermal term. No reconstruction was tried, though some real faces and edges have one.", "definitions": "A vicinal face is a regular staircase of terraces and steps, each one layer high. The step's energy is the face's energy less that of its terraces, for each period or length of step, so it includes the steps' interaction at this spacing. The terraces' part is read from a straight line through the energies of relaxed flat slabs of 4 to 13 layers, whose single points have 2025 k-points, at as many Co atoms for the area projected on the terrace. That fit, and the mean that gives the terrace's work function, weight the thicker slabs more. The crystal's two sorts of layer take turns, so the values are means over the two steps of a cell. The dipole is the fall in the work function from the flat terrace's, times the face's area for each period of step and the vacuum's permittivity, and is positive with its positive end outward. Each slab was cut from the bulk crystal with a centre of inversion, so that its two faces are alike, and no atom is held. Lengths are in Å, and atoms are listed from the outermost in. Neighbours are those within 2.92 Å as cut. An atom's move and the mean change in its distances to them are from the slab as cut. Its d centre is the mean energy of its filled d states, relative to the Fermi level. Its moment is that within its PAW sphere.", "known_errors": "This method missed our check against 13 measured step energies, some of which are free energies at high temperature. r²SCAN+rVV10's median error was 17% (PBEsol 11%, LDA 14%, RPBE 41%), within our mark of 20%, but only 61% of clearly different pairs came in the right order, where we asked for 80%. Its eight values on Cu, Ag, Pt and Pb were all within 20%, and two on TiN(100) within 31%. On Nb(110) it was five times the measured value, whose surface probably held oxygen. Its dipoles were 28% under the measured one on Cu(111), and 76% under on Pt(111). In PBEsol tests, steps' energies on Cu(111), Cu(100), Ru(0001), Mo(110) and Ir(111) stayed within ±1.5% in slabs 16 to 24 Å thick. Al's were up to 17% higher at 18 Å than at 24 Å with a denser k-mesh and wider smearing, and their dipoles were up to 3.5 times as large, or of the other sign. From 24 to 36 Å, four of Al's then stayed within ±3%, though their dipoles still moved by 10 to 28%. One on Ir(110) varied by ±9% from 18 to 30 Å, one on Pb(100) by ±10% from 18 to 24 Å, and one on Pb(111) by ±13% from 18 to 36 Å. On wide terraces of Cu and Ag, a k-mesh 1.7 times as dense each way moved them by 1 to 3%. Relaxing in each method moved those on Cu, Ru, Mo and TiN(100) by at most 0.5%. None of 13 steps found a lower structure when shaken in a cell twice as long. For cobalt, r²SCAN+rVV10 may be unreliable. Unlike PBEsol, RPBE and the LDA, it puts the fcc crystal below the hcp one in our runs, and its energies of steps on fcc Co(100) are 53 to 71% above PBEsol's.", "step_energy_meV_per_period": {"r²SCAN+rVV10": 457, "PBEsol": 476, "RPBE": 385, "LDA": 506}, "step_energy_meV_per_ang": {"r²SCAN+rVV10": 185.4, "PBEsol": 193.8, "RPBE": 153.0, "LDA": 208.0}, "agreement": "The methods agree on its sign, and their range is 26% of their mean.", "changes_in_PBEsol's_energy_per_period_in_numerical_checks": {"a slab about 13 Å thick in place of 18": "-4 meV (1%)", "a k-mesh about 1.25 times as coarse each way": "+0 meV (0%)", "the two flat slabs of the nearest thicknesses in place of the line through all": "-1 meV (0%)"}, "vicinal_face's_surface_energy_J_per_m2": {"r²SCAN+rVV10": 2.919, "PBEsol": 2.949, "RPBE": 2.2, "LDA": 3.224}, "vicinal_face's_work_function_eV": {"r²SCAN+rVV10": 4.53, "PBEsol": 4.58, "RPBE": 4.26, "LDA": 4.87}, "step_dipole_debye_per_period": {"r²SCAN+rVV10": 0.171, "PBEsol": 0.162, "RPBE": 0.153, "LDA": 0.155}, "in_PBEsol": {"missing_neighbours_per_period_beyond_the_terraces'": 2.0, "estimate_from_the_terrace's_energy_and_square_roots_of_neighbour_counts_meV_per_period": 614, "fall_in_the_step's_energy_by_relaxation_meV_per_period": 44, "slab": {"face": "(01-14)", "atoms": {"Co": 36}, "thickness_in_the_terrace's_layers": 9.0, "cell_ang": [[2.454, 0.0, 0.0], [0.0, 9.378, 0.0], [0.0, 0.0, 27.6]], "upper_face's_atoms_that_lack_neighbours": ["Co at 1.23 4.96 21.48; 7 neighbours; moved by +0.00 -0.01 -0.10; bonds -1.8%; d centre -2.01 eV; 1.82 μB", "Co at 0.00 9.01 21.16; 7 neighbours; moved by +0.00 -0.01 -0.12; bonds -2.3%; d centre -2.01 eV; 1.80 μB", "Co at 0.00 3.05 20.64; 9 neighbours; moved by +0.00 +0.00 -0.04; bonds -1.2%; d centre -2.06 eV; 1.70 μB", "Co at 1.23 7.08 20.44; 10 neighbours; moved by +0.00 -0.01 +0.05; bonds -0.3%; d centre -2.10 eV; 1.67 μB", "Co at 1.23 1.14 19.83; 11 neighbours; moved by +0.00 +0.02 +0.04; bonds -0.4%; d centre -2.16 eV; 1.58 μB"]}}, "terrace's_surface_energy_J_per_m2": {"r²SCAN+rVV10": 2.528, "PBEsol": 2.523, "RPBE": 1.865, "LDA": 2.764}, "terrace's_work_function_eV": {"r²SCAN+rVV10": 5.08, "PBEsol": 5.11, "RPBE": 4.74, "LDA": 5.39}, "bulk_lattices_ang": {"r²SCAN+rVV10": {"a": 2.465, "c": 4.004}, "PBEsol": {"a": 2.454, "c": 3.961}, "RPBE": {"a": 2.514, "c": 4.067}, "LDA": {"a": 2.43, "c": 3.918}}, "bulk_moments_muB": {"r²SCAN+rVV10": 1.8, "PBEsol": 1.59, "RPBE": 1.66, "LDA": 1.51}, "run_times": ["r²SCAN+rVV10 fit of a bulk lattice, in VASP (2 atoms): 2,502 s on 16 vCPUs (AMD EPYC).", "PBEsol fit of a bulk lattice, in VASP (2 atoms): 775 s on 16 vCPUs (AMD EPYC).", "RPBE fit of a bulk lattice, in VASP (2 atoms): 839 s on 16 vCPUs (AMD EPYC).", "LDA fit of a bulk lattice, in VASP (2 atoms): 757 s on 16 vCPUs (AMD EPYC).", "PBEsol relaxation of a slab, in VASP (36 atoms): 1,276 s on 32 vCPUs (AMD EPYC).", "r²SCAN+rVV10 single point of a slab, in VASP (36 atoms): 6,801 s on 32 vCPUs (AMD EPYC).", "PBEsol relaxation of a slab, in VASP, 11 runs (4 to 26 atoms): 92 to 1,132 s each on 16 vCPUs (AMD EPYC).", "r²SCAN+rVV10 single point of a slab, in VASP, 11 runs (4 to 13 atoms): 353 to 4,130 s each on 16 vCPUs (AMD EPYC, Intel Xeon).", "PBEsol single point of a slab, in VASP, 2 runs (36 atoms): 2,084 to 2,313 s each on 32 vCPUs (AMD EPYC, Intel Xeon).", "PBEsol single point of a slab, in VASP, 12 runs (4 to 26 atoms): 109 to 1,658 s each on 16 vCPUs (AMD EPYC).", "RPBE single point of a slab, in VASP (36 atoms): 3,935 s on 32 vCPUs (AMD EPYC).", "RPBE single point of a slab, in VASP, 11 runs (4 to 13 atoms): 114 to 1,764 s each on 16 vCPUs (AMD EPYC).", "LDA single point of a slab, in VASP (36 atoms): 2,687 s on 32 vCPUs (AMD EPYC).", "LDA single point of a slab, in VASP, 11 runs (4 to 13 atoms): 99 to 1,469 s each on 16 vCPUs (AMD EPYC)."]}